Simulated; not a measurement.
{"formula": "ScTi2Ni3", "space_group": "P4/mmm", "property": "magnetic ground state among collinear orders", "method": {"name": "r²SCAN", "program": "dft", "known_error": "On metals of V to Ni other than oxides and halides in our tests, it told rightly whether a magnet has a net moment or is an antiferromagnet in 82 of 96, made strong magnets' net moments 14% too large on average, and gave moments to 13 of 22 that have no magnetic order. Its competing phases and elements may have used any of our builds. Put on one zero, their energies agreed within 0.13 meV per atom in nine of ten, but about one magnetic run in fifty ended in another state."}, "notes": ["The moments are spins alone, and a site's is that within a sphere whose radius is about 0.4 of its atom's shortest bond.", "A label such as Ni1 counts that element's sites, in the structure's order.", "Plain r²SCAN's moments in the antiferromagnetic metals that we tested were about right where the measured ones are large, but 1 to 2 μB too high where those are about 2 μB or less. Plain r²SCAN also gives moments, small or large, to many metals that have no magnetic order."], "caution": "Some of these results are doubtful; see the notes after them.", "values": {"magnetic_order": "antiferromagnetic", "kind_of_order_is_decided_in_this_method": true, "net_moment_μB_per_formula_unit": 0.0, "site_moments_μB": {"Ni1": [0.46, -0.46], "Ni2": [0.03, -0.03]}, "list_of_orders": [{"order": "the ground state's order (spins opposed in all of the Ni1–Ni1 pairs at 3.04 Å and all at 9.24 Å)", "energy_meV_per_magnetic_atom": -12.9}, {"order": "spins opposed in all of the Ni1–Ni1 pairs at 3.04 Å and none at 9.24 Å", "energy_meV_per_magnetic_atom": -9.3}, {"order": "no moments", "energy_meV_per_magnetic_atom": 0}]}, "structure": {"cell": {"a": 3.038, "c": 9.254}, "sites": [["Sc", "1a", 0, 0, 0], ["Ti", "2g", 0, 0, 0.3392], ["Ni", "1d", 0.5, 0.5, 0.5], ["Ni", "2h", 0.5, 0.5, 0.2044]], "relaxed_in": "r²SCAN", "starting_structure": "a calculated one from the Alexandria database"}, "ground_state": {"method": "r²SCAN", "program": "dft", "energy_above_hull_meV_per_atom": 26}, "notes_on_the_results": {"notes": ["By their coarse meshes of k-points, the list's energies can be several meV off.", "Spins are opposed in all of the Ni1–Ni1 pairs at 3.04 Å and in none at 4.30 Å. The spins form alternating (111) layers, 2.1 Å apart. Only some starts reach its moments, and DFT often gives such a metal moments that the real one lacks, so this one's may not be real.", "This is the lowest state found from nine collinear starts. The list's distances and energies, per magnetic atom, are from rougher runs with fewer k-points, on the structure relaxed from parallel spins. With the two compared states relaxed and with the full k-points, this state lies 12.8 meV per magnetic atom below the state without moments. The atoms that count as magnetic here are 1/3 of the Ni."]}}